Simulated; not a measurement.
{"what": "Modifying a surface, as before an etch: added H, on bare TiN(100)", "coverage": "2 H atoms in the cell, which is 2.8 per nm², or 1/4 for each (1×1) cell of the unreconstructed face", "series": "The coverage changes, through 1, 2, 4, 6, 8, 12 and 16 in the cell.", "method": "Plane-wave PAW DFT in our DFT code, with a smooth cutoff centred on 570 eV, a shifted 4×4 mesh, a dipole correction, and Gaussian smearing of 0.2 eV, extrapolated to zero. Slabs and gases were relaxed in r²SCAN+rVV10. RPBE and rev-vdW-DF2 are single points on the r²SCAN+rVV10 structures and lattice, and of those only rev-vdW-DF2 has dispersion. The cell keeps the untreated lattice, so a modified layer can be strained. Energies have no zero-point, thermal or spin–orbit terms, and none is a barrier. Each slab's energy had a search for lower electronic states, spin-polarised ones included. Each gas is the lowest of a few shapes, in each functional's own lowest spin, which needn't be the measured ground state.", "starting_surface": "Ti₃₂N₃₂, over 71.4 Å². The slab was cut from the bulk crystal, with 4 atomic layers. The lowest 2 are held at the bulk's places.", "search": "Basin hopping with short anneals, on the learned potentials PET-MAD-XS and PET-MAD-S (1.6), which have no spin, tried 7,257 structures, with the added atoms on the surface, in its bonds and beneath it. The lowest structures with other added elements were also tried here, first on a learned potential. The surface's own atoms could move, but none was added or lost. A structure didn't count if a molecule had come off (but for a hydride that hydrogen bonds hold), if two like added atoms had bonded, if one lay among the held atoms, or if it stood over 6 Å above the starting top. DFT calculated 10 of them and relaxed 4, with PET-MAD-S choosing the optimiser's steps. DFT ranked them without spin, apart from the few that had a search for lower states. The lowest in this cell needn't be the real surface's form, nor one that it can reach.", "known_errors": "This surface's values haven't been checked against measurements. On elemental metals, r²SCAN+rVV10 overbound 14 measured adatoms by a mean 12% of their bonds (0.41 eV), and RPBE erred by 5%. Against nine measured enthalpies of reactions among main-group gases, the bare electronic energies were off by a mean 2% (0.16 eV) in r²SCAN+rVV10, 8% in RPBE, 5% in rev-vdW-DF2 and 2% in HSE06. Against four of tungsten's fluorides, which also lack spin–orbit coupling, r²SCAN+rVV10 overbound by a mean 7% (0.9 eV). Removal energies haven't been checked against measurements, and aren't etch rates. They can jump by several eV between coverages, with how well the hole heals. Of about 1,600 whose remaining atoms another calculation also reached, a fifth were over 10% lower with the rest in its lowest known form. RPBE's removal energies can be far below the others'. In one test each on Si, TiN and HfO₂, relaxing the slabs in RPBE at its own volume raised them by 1, 5 and 19% (up to 0.65 eV), which closed under a fifth of that difference. A second search, twice as hard and from another seed, ended over 0.05 eV a cell above or below the first in 3 of 78 plain overlayers, and in 33 of 76 rebuilt layers. Those 33 differed by a median 3% of the mean reaction energy (0.04 eV), and four by over 10%. On the same structures and one k-point, VASP differed from our DFT code by a mean 0.7% in both 173 reaction energies (0.01 eV) and 100 removal energies (0.03 eV). We relaxed six structures on this face again in r²SCAN+rVV10, on a slab with two more free layers. That raised their mean reaction energies by 1 to 5% (0.05 to 0.13 eV), and moved their changes of the work function by at most 4%.", "lowest_structure_in_r²SCAN+rVV10": "The added atoms lie on the surface, and break none of its back bonds.", "reaction_energies_eV (negative is downhill)": [{"reaction": "1/2 H₂(g) → H(surface)", "mean_from_the_starting_surface": {"r²SCAN+rVV10": 0.16, "RPBE": 0.38, "rev-vdW-DF2": 0.31}, "methods_on_its_sign": "they agree", "mean_from_1_to_2_in_the_cell": {"r²SCAN+rVV10": 0.21, "RPBE": 0.44, "rev-vdW-DF2": 0.35}}, {"reaction": "H(g) → H(surface)", "mean_from_the_starting_surface": {"r²SCAN+rVV10": -2.17, "RPBE": -1.9, "rev-vdW-DF2": -2.12}, "methods_on_its_sign": "they agree"}], "taking_off_an_atom": {"about": "The energy to take one atom of the surface into the gas, alone or with ligands from within 5 Å. PET-MAD-S ranked up to 12 unlike atoms that have enough within that reach, mostly with only their own and the nearest others, and DFT relaxed what the easiest of those left behind. That had no further search, so each value is an upper bound on its reaction's energy in this cell. A lone atom was taken from a modified site. Bonds and moves are net changes, since a like atom can drop into the hole. Only these products were tried.", "from_this_surface": [{"leaves_as": "TiH(g)", "its_unpaired_electrons_in_r²SCAN+rVV10": 3, "energy_eV": {"r²SCAN+rVV10": 7.97, "RPBE": 7.17, "rev-vdW-DF2": 8.32}, "methods_on_the_sign": "they agree", "bonds_cut": {"Ti–N": 5}, "its_ligands": "It had 1 of its 1 ligand already.", "atoms_tried": 2, "largest_move_of_the_rest_Å": 0.11}], "from_the_starting_surface": [{"leaves_as": "Ti(g)", "its_unpaired_electrons_in_r²SCAN+rVV10": 4, "energy_eV": {"r²SCAN+rVV10": 8.52, "RPBE": 8.07, "rev-vdW-DF2": 9.17}, "methods_on_the_sign": "they agree", "bonds_cut": {"Ti–N": 5}, "atoms_tried": 1, "largest_move_of_the_rest_Å": 0.13}]}, "the_modified_layer": {"about": "All in r²SCAN+rVV10, as means over each group. For the surface's own atoms, two numbers are the values before and after the modification. Bonds are judged by distance. A back bond joins two of the starting surface's atoms, other than H and terminal groups, and counts as broken once it's 25% longer or another atom has gone into it. ICOHP (more negative for a stronger covalent bond, and not a bond energy) and the bond order ICOBI come from our DFT code's own, still provisional projection, and compare only between bonds of the same elements. Bader's charges are left out where their basins are in doubt. Löwdin's depend on the projection, and show only trends.", "added_atoms": [{"atoms": "2 H, bonded to 1 Ti", "height_over_those_Å": 1.75, "Bader_charge_e": -0.51, "Löwdin_charge_e": -0.31, "H–Ti": {"length_Å": 1.746, "ICOHP_eV": -3.41, "ICOBI": 0.72}}], "lowest_and_highest_added_atom_over_the_starting_top_Å": [1.82, 1.82], "mean_distance_to_the_nearest_like_added_atom_Å": {"H": 5.97}, "the_surface's_atoms": [{"atoms": "2 Ti, bonded to 1 H of the added atoms", "rise_Å": 0.23, "Bader_charge_e": [1.84, 1.91], "change_of_Löwdin_charge_e": 0.01, "back_bonds_an_atom": {"before": 5.0, "kept": 5.0}, "kept_back_bonds": {"to": "N", "length_Å": [2.092, 2.148], "ICOHP_eV": [-3.52, -3.05], "ICOBI": [0.578, 0.482]}}], "broken_back_bonds_in_the_cell": 0}, "levels_eV": {"work_function_before_and_after": {"r²SCAN+rVV10": [2.8, 4.44], "RPBE": [2.63, 4.3], "rev-vdW-DF2": [3.19, 4.7]}, "its_change": {"r²SCAN+rVV10": 1.63, "RPBE": 1.66, "rev-vdW-DF2": 1.52}}, "other_structures": {"others_that_r²SCAN+rVV10_relaxed_to_within_0.01_to_0.2_eV_a_cell": 2, "some_with_other_sites_or_bonds (which needn't be the next lowest)": [{"r²SCAN+rVV10_energy_above_this_one_eV_a_cell": 0.89, "added_atoms": "2 H bonded to 1 N. Broken bonds of the surface's own: 3."}]}, "structure": {"about": "Relaxed in r²SCAN+rVV10, in Cartesian Å, and without its 32 deepest atoms.", "cell": [[8.449, 0.0, 0.0], [0.0, 8.449, 0.0], [0.0, 0.0, 26.0]], "added": ["H 0.00 4.22 10.20", "H 4.23 8.45 10.20"], "others": ["Ti 0.00 4.22 8.46", "Ti 4.22 0.00 8.46", "N 4.22 6.32 8.35", "N 0.00 2.10 8.35", "N 2.13 4.22 8.35", "N 2.10 0.00 8.35", "N 6.35 0.00 8.35", "N 6.32 4.22 8.35", "N 4.22 2.13 8.35", "N 0.00 6.35 8.35", "Ti 2.11 6.34 8.24", "Ti 2.11 2.11 8.24", "Ti 6.34 2.11 8.24", "Ti 6.34 6.34 8.24", "Ti 0.00 0.00 8.22", "Ti 4.22 4.22 8.22", "N 4.22 4.22 6.25", "N 0.00 0.00 6.25", "N 2.11 2.11 6.25", "N 2.11 6.34 6.25", "N 6.34 2.11 6.25", "N 6.34 6.34 6.25", "N 0.00 4.22 6.23", "N 4.22 0.00 6.23", "Ti 6.37 4.22 6.22", "Ti 0.00 2.15 6.22", "Ti 2.15 0.00 6.22", "Ti 4.22 6.37 6.22", "Ti 0.00 6.30 6.22", "Ti 6.30 0.00 6.22", "Ti 4.22 2.08 6.22", "Ti 2.08 4.22 6.22"]}, "run_times": ["r²SCAN+rVV10 relaxation of the starting surface in our DFT code, with other functionals' single points (64 atoms): 906 s on 16 vCPUs (AMD EPYC).", "r²SCAN+rVV10 relaxations of a gas in our DFT code, with other functionals' single points, 4 runs (1 to 2 atoms): 29 to 7,010 s each on 8 vCPUs (AMD EPYC, Intel Xeon).", "relaxations with the treatment undone, on the learned potential PET-MAD-S (1.6): 21 s on 32 vCPUs (Intel Xeon 6975P-C).", "r²SCAN+rVV10 relaxations of the surfaces that products leave behind, in our DFT code, with other functionals' single points, 2 runs (63 to 64 atoms): 399 to 857 s each on 32 vCPUs (AMD EPYC, Intel Xeon).", "basin hopping on the learned potentials PET-MAD-XS and PET-MAD-S (1.6), 2 runs (66 atoms): 653 to 688 s each on 16 vCPUs (AMD EPYC).", "r²SCAN+rVV10 relaxations of a coverage's candidates in our DFT code, with other functionals' single points (66 atoms): 2,006 s on 32 vCPUs (Intel Xeon).", "relaxations with a learned potential, and not DFT (66 atoms): 1 s on one shared H100.", "a look for atoms to remove, on the learned potential PET-MAD-S (1.6): 17 s on 32 vCPUs (AMD EPYC 9755)."]}